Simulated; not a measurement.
{"formula": "La4Ir", "space_group": "I4_1/amd", "property": "Mössbauer parameters", "of": {"nucleus": "193Ir"}, "method": {"name": "r²SCAN", "program": "dft", "known_error": "These runs use the DFT code's usual PAW data, as the ground state did."}, "notes": ["The hyperfine field rests on the calculated magnetic order, leaves out its orbital and dipolar parts, which can be as large, and isn't given as a value. It has hardly been tested at this nucleus, and may be several times off.", "Spin–orbit coupling is left out, which can move the gradients at and beside Ir. In our tests it moved some heavy elements' by next to nothing, and Bi's in Bi₂Se₃ by over half.", "The gradients are those of the magnetic state, whose order, uneven filling of the orbitals or slight distortion can give a site a gradient or an asymmetry that the structure's symmetry forbids."], "caution": "The crystal's structure or ground state is in some doubt; see the notes after the results.", "values": {"sites": {"Ir": {"isomer_shift_mm_per_s": 3.14, "quadrupole_splitting_mm_per_s": -8.41, "Vzz_1e21_V_per_m2": -54.5, "asymmetry": 0, "Vzz_axis": "along c", "contact_hyperfine_field_T": null}}}, "structure": {"origin_choice": 2, "cell": {"a": 8.964, "c": 8.776}, "sites": [["La", "16h", 0, 0.0476, 0.2079], ["Ir", "4a", 0, 0.75, 0.125]], "relaxed_in": "r²SCAN", "starting_structure": "a calculated one, made by putting other elements into a structure from the Materials Project or the Crystallography Open Database and relaxing it with the learned potential PET-OMat"}, "ground_state": {"method": "r²SCAN", "program": "dft", "energy_above_hull_meV_per_atom": 0, "magnetic_order": "ferromagnetic", "kind_of_order_is_decided_in_this_method": false}, "notes_on_the_results": {"notes": ["The parameters are for atoms at rest. Velocities are for the γ ray of 73 keV. The splitting has the sign of eQVzz, for the ground level's tabulated quadrupole moment Q of +751 mb (Stone, IAEA, INDC(NDS)-0833, 2021).", "At Ir the calculation gives a contact hyperfine field of +7.2 T, counted as positive along the crystal's net spin moment.", "By Löwdin's projections in the DFT code, Ir's d orbitals hold 8.00 electrons, and dxy + dx²−y² − (dxz + dyz)/2 − dz² is −0.07, with z along the axis of Vzz. These counts move charge from anions to cations, so they compare only between sites with like neighbours, and to about 0.03 electron. A positive imbalance makes Vzz more positive, but uneven p orbitals, which aren't counted, often outweigh it.", "The isomer shift is against Ir metal, from the density at the nucleus by a straight line that is fitted to the measured shifts of 7 sites. So few sites make the known error itself unsure, and five of them are complex ions, which we calculated in salts of our own choice.", "The remaining notes are on the crystal's structure and ground state.", "The magnetic order is undecided, since a rougher run with opposed spins, which are slight within the atomic spheres, ended near or below parallel spins and wasn't followed up. DFT often gives a metal weak moments that the real one lacks, so this one's may not be real."]}, "run_times": {"this_property": ["r²SCAN single point with electric field gradients (10 atoms, 1,215 k-points, spin-polarised): 1.7 min on 16 vCPUs (Intel Xeon).", "r²SCAN single point with electric field gradients on a coarser k-mesh as a check (10 atoms, 500 k-points, spin-polarised): 3.6 min on 4 vCPUs (Intel Xeon).", "r²SCAN single point (10 atoms, 256 k-points, spin-polarised): 31 s on 16 vCPUs (AMD EPYC).", "Together these used 50 vCPU-minutes."]}}